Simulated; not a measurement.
{"formula": "RuOCl2", "space_group": "Immm", "property": "lattice thermal conductivity", "of": {"temperature_K": 300}, "method": {"name": "the phonons' Boltzmann equation with three-phonon, four-phonon and isotope scattering but none by spins, and wave-like tunnelling between branches, on forces from r²SCAN+rVV10", "program": "The DFT code, phono3py 4.13 and FourPhonon 1.3, with our own scripts for the force constants", "known_error": "In our test of r²SCAN+rVV10 near 300 K on 14 crystals of layers or chains, and none of molecules, it was typically a factor of 1.4 from the measured value, and mostly too high. None of those was a metal or a magnet, or held hydrogen."}, "notes": ["The conductivity is a mean over directions, for the perfect lattice as it is at 0 K, whether or not that survives to this temperature.", "The force constants were fitted to the forces in 90 randomly displaced supercells, with Born charges found by perturbation theory with PBEsol+U, on the crystal as relaxed in that, with a U of 3.5 eV on Ru.", "Across weak bonds the value is the least sure: in three layered crystals, other random supercells moved it by 11 to 24%, and the ratio of the best direction to the worst by up to 37%.", "The strongest bonds set the cubic forces' share, which says little of a loosely held atom.", "The carriers' medians are weighted by the heat that each mode carries, and that of the free path needn't be the product of the other two. These medians follow whichever modes still carry the heat, so more scattering can raise them.", "The carriers' speed along a direction is only its part that way, and the figures that name no direction are of the mean.", "Branches are counted from the lowest at each wavevector.", "The phonons' mesh has 3,610 wavevectors, and a listed mode's share of the heat is that of all its equivalent wavevectors together. The modes nearest Γ also stand for the longer waves that the mesh misses, so their shares, and those of the lowest frequencies, depend on the mesh.", "The grains' walls are taken to scatter every phonon. The values by axis within one grain include tunnelling.", "The crystal is taken as perfectly ordered, and any mixing of its elements on one kind of site, as in a solid solution, would usually lower the conductivity, and greatly if their masses differ widely.", "The heat capacity and the diffusivity too are the vibrations' alone.", "Wavevectors q are in the reciprocal axes of the conventional cell.", "The remaining notes are on the crystal's structure and ground state.", "Without a U, the gap in r²SCAN+rVV10 of a compound with moments on an open d shell can be several times too narrow.", "r²SCAN+rVV10 can choose the wrong magnetic order, or give one to a crystal that really has none."], "caution": "Some of these results are doubtful; see the notes after them.", "values": {"conductivity_W_per_m_K": 45, "conductivity_by_axis_W_per_m_K": {"a": 57, "b": 77, "c": 2.5}, "isotopically_pure_conductivity_W_per_m_K": 50, "conductivity_in_100_nm_grains_W_per_m_K": 24, "conductivity_by_axis_within_one_100_nm_grain_W_per_m_K": {"a": 27, "b": 43, "c": 1.1}, "frequency_below_which_heat_is_carried_in_100_nm_grains_cm-1": {"50%": 118, "90%": 364}, "percent_of_heat_by_the_lowest_three_branches_in_100_nm_grains": 63, "lattice_thermal_diffusivity_mm2_per_s": 24, "isochoric_heat_capacity_MJ_per_m3_K": 1.9, "heat_carriers": {"median_free_path_nm": 78, "median_speed_km_per_s": 3.9, "median_lifetime_ps": 18, "percent_of_heat_capacity_that_carries_half_the_heat": 5.2}, "heat_carriers_along_the_best_direction": {"median_speed_km_per_s": 4.6, "median_lifetime_ps": 13, "percent_of_heat_capacity_that_carries_half_the_heat": 2.7}, "heat_carriers_along_the_worst_direction": {"median_speed_km_per_s": 1.3, "median_lifetime_ps": 46, "percent_of_heat_capacity_that_carries_half_the_heat": 0.2}, "frequency_below_which_heat_is_carried_cm-1": {"50%": 94, "90%": 327}, "percent_of_heat_by_frequency_cm-1": {"0 to 50": 14, "50 to 100": 41, "100 to 150": 19, "150 to 200": 6, "200 to 250": 6, "250 to 300": 3, "300 to 350": 4, "350 to 400": 5, "over 400": 3}, "percent_of_heat_by_branch": {"1": 20, "2": 29, "3": 26, "4": 4, "5": 8, "6": 0, "7 to 12": 13}, "modes_that_carry_the_most_heat": [{"branch": 3, "at": "q = (1/19, 0, 0)", "equivalent_wavevectors": 2, "frequency_cm-1": 27, "speed_km_per_s": 5.5, "lifetime_ps": 450, "percent_of_heat": 2.0}, {"branch": 3, "at": "q = (1/19, 1/19, 1/5)", "equivalent_wavevectors": 8, "frequency_cm-1": 53, "speed_km_per_s": 8.8, "lifetime_ps": 49, "percent_of_heat": 1.9}, {"branch": 2, "at": "q = (0, 1/19, 0)", "equivalent_wavevectors": 2, "frequency_cm-1": 14, "speed_km_per_s": 2.9, "lifetime_ps": 1100, "percent_of_heat": 1.3}, {"branch": 3, "at": "q = (1/19, 1/19, 0)", "equivalent_wavevectors": 4, "frequency_cm-1": 52, "speed_km_per_s": 9.1, "lifetime_ps": 52, "percent_of_heat": 1.1}, {"branch": 3, "at": "q = (1/19, 1/19, 2/5)", "equivalent_wavevectors": 8, "frequency_cm-1": 56, "speed_km_per_s": 8.2, "lifetime_ps": 38, "percent_of_heat": 1.0}, {"branch": 3, "at": "q = (0, 1/19, 1/5)", "equivalent_wavevectors": 4, "frequency_cm-1": 50, "speed_km_per_s": 9.5, "lifetime_ps": 39, "percent_of_heat": 1.0}, {"branch": 2, "at": "q = (1/19, 1/19, 0)", "equivalent_wavevectors": 4, "frequency_cm-1": 29, "speed_km_per_s": 4.5, "lifetime_ps": 180, "percent_of_heat": 0.9}, {"branch": 3, "at": "q = (2/19, 1/19, 1/5)", "equivalent_wavevectors": 8, "frequency_cm-1": 64, "speed_km_per_s": 5.9, "lifetime_ps": 57, "percent_of_heat": 0.8}], "heat_capacity_weighted_anharmonic_linewidth_percent_of_frequency": 0.56, "cubic_forces_at_classical_thermal_displacements_percent_of_harmonic": 14, "four_phonon_percent_of_heat_carrying_phonons_scattering": 9, "tunnelling_percent_of_conductivity": 0}, "structure": {"cell": {"a": 3.533, "b": 3.662, "c": 11.233}, "sites": [["Ru", "2a", 0, 0, 0], ["O", "2d", 0.5, 0, 0.5], ["Cl", "4j", 0.5, 0, 0.1432]], "relaxed_in": "r²SCAN+rVV10", "starting_structure": "a calculated one from the Materials Project"}, "ground_state": {"method": "r²SCAN+rVV10", "program": "dft", "energy_above_hull_meV_per_atom": 0, "magnetic_order": "antiferromagnetic"}, "notes_on_the_results": {"notes": ["These force constants put the top of the spectrum at 860 cm⁻¹, where frozen waves give 912, so the fit is doubtful.", "The forces are those of the antiferromagnetic state that was calculated, at 0 K. Its spins then have less symmetry than the crystal, so the fit averages the force constants over their domains, and misses the harmonic forces by 3.4%. Heat that the spins carry is left out, and so is their scattering of phonons. That scattering would lower the lattice's part, above all where the spins are disordered. In our test at 300 K, MnF₂, MnO and MnTe, and NiO and Fe₂O₃ with a U, came out at 0.7 to 1.4 times their measured conductivities, but Cr₂O₃ at 3.4 times.", "The conductivity would be 14% higher without four-phonon scattering, and 19% lower in the relaxation-time approximation.", "Our own correction for the longest sound waves, which phono3py's mesh samples poorly, gives 4% of the conductivity.", "By the fitted force constants, the lowest optical mode at Γ is 146 cm⁻¹, moving the atoms mostly along b, with 100% of its kinetic energy on Cl; and the lowest mode of the waves that double the cell, at the zone-boundary point q = (0, 0, 1), is 36 cm⁻¹, moving the atoms mostly along b, with 57% of its kinetic energy on Ru and 34% on Cl. Under 40 cm⁻¹ the fit can be off by tens of cm⁻¹, and can hide a weak instability. A mode can be low because its atoms are heavy, so these shares needn't show which atom is held most loosely.", "A separate calculation of its harmonic spectrum, by frozen waves, found no imaginary mode at its own wavevectors.", "The remaining notes are on the crystal's structure and ground state.", "The ground state leaves out spin–orbit coupling, which is strong on Ru, and can change or remove the moments, and with them the order and any gap."]}, "run_times": {"this_property": ["Drawing of randomly displaced supercells: 1 s on 4 vCPUs (AMD EPYC).", "r²SCAN+rVV10 single point, 94 runs (spin-polarised): from 8 s (24 atoms, 18 k-points) to 72 s (40 atoms, 42 k-points) on 16 vCPUs (AMD EPYC), summing to 52 min.", "PBEsol+U single point, 4 runs (8 atoms, spin-polarised): from 5 s (36 k-points, light settings) to 10 s (80 k-points) on 4 vCPUs (AMD EPYC), summing to 29 s.", "PBEsol+U search for the lowest filling of the orbitals, 2 runs (8 atoms, spin-polarised, light settings): 3 s (16 k-points) and 4 s (24 k-points) on 4 vCPUs (AMD EPYC).", "PBEsol+U relaxation, 2 runs (8 atoms, spin-polarised): 14 s (60 k-points, 5 steps) and 23 s (80 k-points, 9 steps) on 4 vCPUs (AMD EPYC).", "PBEsol+U relaxation (8 atoms, 288 k-points, spin-polarised, 5 steps): 12 s on 16 vCPUs (AMD EPYC).", "PBEsol+U single point with band energies, 3 runs (8 atoms, 288 k-points, spin-polarised): from 9 s (bands at 75 k-points) to 12 s (bands at 138 k-points) on 16 vCPUs (AMD EPYC), summing to 31 s.", "PBEsol+U single point with band energies (8 atoms, 288 k-points, bands at 30 k-points, spin-polarised): 21 s on 4 vCPUs (AMD EPYC).", "PBEsol+U DFPT permittivity and Born charges with their ground state (8 atoms, 144 k-points, further k-points of its own for the field's response, spin-polarised): 56 s on 16 vCPUs (AMD EPYC).", "phono3py and FourPhonon, phonon Boltzmann transport with three-phonon scattering and randomly sampled four-phonon processes, after a fit of force constants to given forces (4 atoms, 3,610 three-phonon q-points): 8.8 min on 16 vCPUs (AMD EPYC).", "Together these used 17 vCPU-hours."]}}